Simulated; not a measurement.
{"formula": "TlCu2BrCl2", "space_group": "P2_1/m", "property": "spin–orbit splittings at the band edges", "method": {"name": "r²SCAN with spin–orbit coupling", "program": "dft", "known_error": "In our tests on 11 semiconductors with no atom heavier than tellurium, r²SCAN's split-off energies were typically 5% under the measured ones (in Carrier and Wei, arXiv:cond-mat/0403409), while its gaps are usually too narrow, and its spin splittings have had only one test against measurement (Sakano et al., arXiv:1205.3005)."}, "notes": ["The bands, and so the gap, were made self-consistent with spin–orbit coupling, with no atom moved.", "The crystal has an inversion, which with time reversal keeps every level twofold, so no band's spins are split.", "Coordinates of k are in the reciprocal axes of the conventional cell.", "The remaining notes are on the crystal's structure and ground state.", "r²SCAN binds monovalent Cu in halides too weakly against divalent Cu and the metal, by 0.3 to 0.5 eV for each Cu atom in our tests against measurement. So it makes the real CuCl, CuBr and CuI unstable, and halides with less Cu too stable.", "r²SCAN+rVV10 puts Cu's and Ag's filled d levels too high, so such a compound's gap is typically 1 to 2 eV too narrow, and can close.", "With spin–orbit coupling a gap in r²SCAN+rVV10 is usually too narrow, so it needn't be nearer the real one than the gap without."], "values": {"r²SCAN_gap_without_the_coupling_eV": 2.1, "r²SCAN_gap_with_the_coupling_eV": 1.97, "valence_top_at": "Γ", "conduction_bottom_at": "zone-boundary point k = (0, 0, 0.5)", "valence_spin_splitting_meV": 0, "valence_spin_splitting_coefficient_α_eV_Å": 0, "conduction_spin_splitting_meV": 0, "conduction_spin_splitting_coefficient_α_eV_Å": 0}, "structure": {"cell": {"a": 7.397, "b": 5.223, "c": 7.651, "beta": 110.04}, "sites": [["Tl", "2e", 0.1638, 0.25, 0.3303], ["Cu", "4f", 0.3875, 0.0015, 0.8308], ["Br", "2e", 0.6962, 0.25, 0.921], ["Cl", "2e", 0.1081, 0.25, 0.7214], ["Cl", "2e", 0.6154, 0.25, 0.4181]], "relaxed_in": "r²SCAN+rVV10", "starting_structure": "a calculated one from the Alexandria database"}, "ground_state": {"method": "r²SCAN+rVV10", "program": "dft", "energy_above_hull_meV_per_atom": 26, "magnetic_order": "none"}, "notes_on_the_results": {"notes": ["Without the coupling, neither edge is a threefold level that lies clear of the other bands, so no split-off energy is given."]}, "run_times": {"this_property": ["r²SCAN single point, 2 runs (12 atoms): 12 s (36 k-points) and 24 s (144 k-points) on 4 vCPUs (Intel Xeon).", "r²SCAN single point with band energies (12 atoms, 36 k-points, bands at 100 k-points): 12 s on 16 vCPUs (Intel Xeon).", "r²SCAN single point with band energies (12 atoms, 36 k-points, bands at 21 k-points): 16 s on 4 vCPUs (Intel Xeon).", "r²SCAN+SOC single point with band energies (12 atoms, 36 k-points, with a search for the band edges over many further k-points): 13 s on 16 vCPUs (Intel Xeon).", "Together these used 10 vCPU-minutes."]}}